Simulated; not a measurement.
{"formula": "La3CoSiS7", "space_group": "P6_3", "property": "altermagnetism and spin splitting", "method": {"name": "r²SCAN", "program": "dft", "known_error": "Its classing of a given order agreed with a second analysis for all 137 antiferromagnets in our tests, and r²SCAN overstated the largest splitting by 40% in the one metal that we set against photoemission (Yang et al., arXiv:2405.12575)."}, "notes": ["These values belong to the calculated collinear order, which may well not be the real one, and another order would have others.", "The remaining notes are on the crystal's structure and ground state.", "r²SCAN can choose the wrong magnetic order, or give one to a crystal that really has none."], "caution": "Some of these results are doubtful; see the notes after them.", "structure": {"cell": {"a": 10.337, "c": 5.759}, "sites": [["La", "6c", 0.1236, 0.3555, 0], ["Co", "2a", 0, 0, 0.2572], ["Si", "2b", "1/3", "2/3", 0.584], ["S", "2b", "1/3", "2/3", 0.2205], ["S", "6c", 0.0816, 0.2361, 0.4836], ["S", "6c", 0.1152, 0.5898, 0.7216]], "relaxed_in": "r²SCAN", "starting_structure": "a calculated one from the Materials Project"}, "values": {"is_altermagnet": true, "largest_spin_moment_within_a_sphere_μB": 1.87, "wave_type": "g", "mean_splitting_in_the_top_1_eV_of_filled_states_eV": 0.003, "mean_splitting_in_the_bottom_1_eV_of_empty_states_eV": 0.006, "largest_splitting_in_those_filled_states_eV": 0.012, "is_clearly_below_other_sorts_of_order": false, "best_other_order_less_best_altermagnet_meV_per_magnetic_atom": 0.0}, "ground_state": {"method": "r²SCAN", "program": "dft", "energy_above_hull_meV_per_atom": 9, "magnetic_order": "antiferromagnetic"}, "notes_on_the_results": {"notes": ["In the calculated order, spins are opposed in all of the Co–Co pairs at 2.88 Å. The real crystal's pattern can be another.", "It is an altermagnet, of g-wave type. No translation or inversion takes one spin's atoms to the other's, but a sixfold screw rotation does. So the two spins' bands are split, with a sign that changes across four surfaces through Γ. Of the orders that were searched, the best that isn't an altermagnet lies within 1 meV per Co of it, which is too close to rank. That compares the best order of each sort on the structure and k-points of the search's rougher runs, and so leaves out what each gains by relaxing. The two oppose about the same shares of the near pairs of spins, so a list of orders by those shares may show them as one. An order that alternates from cell to cell is no altermagnet. For each of the 3 distinct ways to double the cell, the one that is most like this order was also run, with no atom moved from this order's own relaxed structure. The lowest of those, which alternates across the (100) planes, lies within 1 meV per Co of it, which is too close to rank. The energy that is given for the best other order counts the lowest of the doubled cells too.", "The splittings leave out spin–orbit coupling, and are between each band and the same band of the other spin at its k-point. A mean splitting is over a mesh of 251 k-points that is skewed to keep off the planes where symmetry allows no splitting. The largest splitting found in the top 1 eV of the filled states is 0.012 eV, between −0.46 and −0.45 eV from the valence top, at a point near k = (0.33, 0.33, 0.3). Bands are paired in order of energy, which understates a splitting where they cross. Here k is in the reciprocal axes of the conventional cell.", "The remaining notes are on the crystal's structure and ground state.", "Without a U, the gap in r²SCAN of a compound with moments on an open d shell can be several times too narrow."]}, "run_times": {"this_property": ["r²SCAN single point with band energies (24 atoms, 112 k-points, bands at 125 k-points, spin-polarised): 2.4 min on 16 vCPUs (AMD EPYC).", "r²SCAN single point, 4 runs (spin-polarised): from 28 s (24 atoms, 96 k-points) to 2.0 min (48 atoms, 48 k-points) on 16 vCPUs (AMD EPYC), summing to 4.2 min.", "Together these used 1.8 vCPU-hours."]}}